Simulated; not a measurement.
{"formula": "LaVOSe2", "space_group": "C2/m", "property": "electric field gradients and quadrupole couplings", "method": {"name": "r²SCAN", "program": "dft", "known_error": "These runs use the DFT code's usual PAW data, as the ground state did."}, "notes": ["The gradients are for atoms at rest. Vzz is the tensor's principal value of largest size. A coupling is the size of eQVzz/h, for the isotope's tabulated quadrupole moment Q (Stone, IAEA, INDC(NDS)-0833, 2021). A site's number counts its element's sites in the structure's order.", "The gradients are those of the magnetic state, whose order, uneven filling of the orbitals or slight distortion can give a site a gradient or an asymmetry that the structure's symmetry forbids. Where it makes a site's atoms differ, the largest is given. An NQR line leaves out the hyperfine field of that order, which would split it.", "The remaining notes are on the crystal's structure and ground state.", "One compound that might be among its lowest competing phases, La₁₃V₇O₁₅Se₁₆ (space group Cmc2_1, with 102 atoms in its primitive cell), went uncalculated, so the energy above the hull may be too low.", "r²SCAN can give a metal moments that are too large, or that the real one lacks, and can choose the wrong order."], "caution": "Some of these results are doubtful; see the notes after them.", "structure": {"cell": {"a": 11.75, "b": 3.888, "c": 8.493, "beta": 90.05}, "sites": [["La", "4i", 0.2307, 0, 0.6966], ["V", "2a", 0, 0, 0], ["V", "2d", 0, 0.5, 0.5], ["O", "4i", 0.3366, 0, 0.443], ["Se", "4i", 0.0451, 0, 0.3006], ["Se", "4i", 0.3594, 0, 0.0354]], "relaxed_in": "r²SCAN", "starting_structure": "a measured one from the Crystallography Open Database"}, "values": {"sites": {"La": {"Vzz_1e21_V_per_m2": 11.3, "asymmetry": 0.14, "isotope": "139La", "quadrupole_coupling_size_MHz": 56.3, "highest_NQR_line_MHz": 12.0}, "V1": {"Vzz_1e21_V_per_m2": 5.26, "asymmetry": 0.66, "Vzz_axis": "at 56° to its shortest bond (to Se)", "isotope": "51V", "quadrupole_coupling_size_MHz": 6.61, "highest_NQR_line_MHz": 1.35}, "V2": {"Vzz_1e21_V_per_m2": 8.38, "asymmetry": 0.12, "Vzz_axis": "along b", "isotope": "51V", "quadrupole_coupling_size_MHz": 10.5, "highest_NQR_line_MHz": 2.26}, "O": {"Vzz_1e21_V_per_m2": -2.08, "asymmetry": 0.57, "isotope": "17O", "quadrupole_coupling_size_MHz": 1.29, "highest_NQR_line_MHz": 0.366}, "Se1": {"Vzz_1e21_V_per_m2": -4.36, "asymmetry": 0.34}, "Se2": {"Vzz_1e21_V_per_m2": -7.52, "asymmetry": 0.5}}}, "ground_state": {"method": "r²SCAN", "program": "dft", "energy_above_hull_meV_per_atom": 4, "magnetic_order": "antiferromagnetic"}, "notes_on_the_results": {"notes": ["At La, O, Se1 and Se2, a coarser mesh of k-points may change the gradient by up to a quarter, or by 0.04 × 10²¹ V/m² where it is small.", "The remaining notes are on the crystal's structure and ground state.", "The ground state's bands, in r²SCAN, touch or overlap only slightly, and that functional can close a real gap."]}, "run_times": {"this_property": ["r²SCAN single point with electric field gradients (20 atoms, 480 k-points, spin-polarised): 5.2 min on 16 vCPUs (Intel Xeon).", "r²SCAN single point with electric field gradients on a coarser k-mesh as a check (20 atoms, 216 k-points, spin-polarised): 2.2 min on 16 vCPUs (Intel Xeon).", "Together these used 2.0 vCPU-hours."]}}